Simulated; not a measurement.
{"material": "amorphous SiO₂/largely crystalline HfO₂ with an oxide layer of Zr", "family": "dipole layers between amorphous silica and largely crystalline hafnia", "design": {"dopant": "Zr", "codopant": null, "share": 50}, "added_cations_1e14_per_cm2": {"Zr": 7.26}, "method": "Learned potentials made this structure. NEP89 quenched the two films, and PET-MAD relaxed them, and then, with every mass set to 25 u, melted the middle of the stack at 5000 K, held it at 3200 K for 4.5 ps, cooled it to 1400 K in 9 ps and then to 100 K, and relaxed it. r²SCAN at 500 eV (PAW, Γ point, dipole correction) then relaxed it for up to 12 steps, towards 0.12 eV/Å. Atoms tagged 0 stayed where the potentials put them, and those tagged 2 moved as one body. The undoped stacks' and crystalline oxides' values were calculated beforehand in the DFT code, with the same PAW files. A threshold shift is the vacuum step of a blank, which is the same stack with a layer of HfO₂, less this stack's.", "check_against_measurements": "This method missed its check: for six elements, differences between mean shifts were 0.32 V off, where 0.25 was allowed and predicting no change gives 0.44. That supports a large change's direction, and not its size. The other quantities are unchecked. No measured shift was compared for Zr.", "limits": "There is no silicon channel, gate metal or fixed charge, and the layer was put at the interface by hand. The potentials have no explicit long-range electrostatics. PET-MAD's energies favour large dipoles more than r²SCAN's do, so it probably exaggerates differences between layers. The slab's free faces can set its gap. The melt's height is fixed by an assumed volume for each oxide, which the added thickness mostly repeats.", "note": "This is one small glass. Its step scatters from glass to glass by 0.6 to 1.2 V, depending on the layer, so only the mean of many is a prediction. A state's shares are as the DFT code divides it among the atoms, and another division would give other shares.", "zero_of_the_shifts": "The blank only adds HfO₂ to HfO₂, which should shift nothing, yet its vacuum step lies 0.26 ± 0.05 V from that of the stack with no layer, for an unknown cause. So the zero of these shifts is unsure by about that much, and those from the blank were mostly more negative than the measured ones. This layer's mean shift is negative from the blank and positive from the stack with no layer, so the calculation doesn't show which way it moves a threshold.", "threshold_shift_of_all_cells_V": {"mean": -0.075, "standard_error": 0.065, "cells": 125, "mean_from_the_stack_with_no_layer": 0.199}, "r2SCAN": {"vacuum_step_hafnia_less_silica_eV": -1.229, "slab_gap_eV": 4.285, "highest_filled_state_shares": {"O": 0.95, "Si": 0.0, "Hf": 0.04, "Zr": 0.01}, "lowest_empty_state_shares": {"O": 0.41, "Si": 0.0, "Hf": 0.56, "Zr": 0.04}, "threshold_shift_V": -0.159, "largest_force_left_eV_per_angstrom": 0.117, "dopants": {"Zr": {"effective_coordination_number": 5.05, "oxygen_bond_angstrom": 2.065, "share_of_its_oxygens_on_Si": 0.51, "share_of_its_oxygens_on_Hf": 0.57}}, "Si_O_Si_bridges": 41, "oxygens_on_one_Si": 16, "O_O_bonds": 0}, "structure_from_the_learned_potentials": {"cell_angstrom": [10.5, 10.5, 29.0], "elements": "O O O Si O O Si Si O O O O O O Si O O Si Si O O O Si O O Si Si Si Si O O O Si Si O O O O O O O O O Si O Si O O O O O O Si Si Si O Si O Si O Si O O Si O Si Si O O O O O O O Hf O O O Hf O O O Hf O O O O Hf Hf Hf O Hf Hf Hf O Hf Hf O Hf O Hf Hf O O O Hf Hf O O O O O Hf O O O Hf O O O Hf Hf O Hf O Hf Hf O O O O O O O O O Hf O O O O O O O Zr O Zr O O O O O O O O Zr Zr O Zr O O Zr Zr O O O O Zr", "tags": "001010111011001110000110000011110101011110001100110011000111111100001100212122211211121222112121112111212212211112122212222121111112221122221212111111111111111111111111", "positions_angstrom": [[1.993, 1.491, 8.84], [4.124, 2.274, 7.443], [1.495, 10.291, 11.59], [9.264, 4.665, 5.918], [8.729, 9.446, 10.33], [5.684, 2.677, 5.411], [4.65, 9.45, 9.462], [3.4, 3.597, 11.336], [8.019, 1.309, 10.035], [8.797, 4.752, 7.473], [7.25, 10.029, 12.6], [1.142, 5.928, 9.929], [2.145, 7.383, 7.903], [10.11, 0.345, 8.595], [6.291, 4.197, 10.944], [9.568, 8.724, 12.701], [3.353, 3.542, 9.731], [0.971, 0.713, 7.832], [4.201, 2.12, 5.837], [4.209, 0.537, 5.475], [8.827, 8.846, 5.928], [3.724, 0.257, 13.748], [8.627, 0.055, 9.19], [0.707, 1.694, 6.549], [6.186, 9.282, 5.907], [2.077, 8.446, 6.67], [9.853, 7.606, 6.238], [4.667, 9.713, 6.296], [8.841, 7.803, 16.639], [0.796, 7.887, 14.473], [8.687, 4.23, 14.432], [6.58, 4.332, 9.337], [0.854, 7.152, 8.867], [7.698, 5.37, 15.077], [7.365, 2.613, 7.542], [5.003, 3.441, 11.628], [4.688, 10.034, 7.884], [3.106, 9.144, 9.825], [2.112, 7.622, 11.777], [0.662, 8.437, 9.844], [0.28, 2.263, 17.326], [10.065, 7.369, 7.864], [2.804, 2.816, 5.264], [7.881, 3.848, 8.46], [5.149, 10.374, 10.698], [8.71, 2.553, 10.834], [1.689, 9.894, 7.275], [1.978, 3.761, 7.541], [8.916, 6.457, 15.354], [5.833, 5.725, 11.375], [3.549, 8.567, 5.995], [7.71, 10.076, 7.931], [10.217, 9.084, 14.146], [1.638, 6.09, 11.496], [2.926, 2.761, 8.41], [8.186, 3.61, 5.245], [1.425, 3.113, 6.156], [5.474, 7.991, 9.688], [8.252, 9.032, 11.81], [9.927, 2.093, 11.788], [5.959, 7.358, 11.113], [3.043, 5.178, 11.816], [7.55, 3.435, 11.623], [1.85, 8.938, 10.809], [9.304, 6.249, 5.502], [7.235, 2.443, 5.92], [7.643, 9.903, 6.321], [7.726, 0.898, 5.629], [9.054, 3.519, 9.566], [0.559, 5.543, 12.549], [0.268, 4.088, 5.585], [0.856, 7.983, 5.686], [8.27, 4.886, 23.702], [9.313, 8.173, 20.15], [1.726, 3.134, 23.326], [0.03, 7.613, 16.951], [8.268, 1.387, 23.698], [0.255, 10.135, 21.941], [9.641, 8.384, 22.227], [5.69, 9.703, 17.31], [1.971, 6.88, 18.279], [0.253, 3.136, 21.939], [5.201, 7.914, 16.247], [4.996, 7.899, 12.33], [8.583, 3.064, 18.278], [2.978, 10.142, 21.743], [3.884, 8.661, 19.999], [1.727, 10.135, 23.328], [1.727, 6.633, 23.322], [6.978, 6.634, 23.33], [6.966, 4.98, 19.895], [0.062, 2.936, 19.249], [4.393, 8.386, 22.225], [3.595, 6.745, 19.374], [3.021, 8.387, 23.694], [9.042, 10.028, 19.429], [7.632, 6.85, 19.761], [0.562, 9.934, 19.076], [6.974, 3.134, 23.327], [10.267, 4.77, 16.869], [9.148, 3.011, 16.251], [0.097, 5.968, 18.39], [0.578, 1.386, 23.754], [8.31, 1.345, 15.752], [3.021, 4.884, 23.693], [9.641, 1.385, 22.227], [2.338, 10.46, 19.618], [5.83, 8.388, 23.755], [5.503, 3.134, 21.937], [3.255, 8.915, 16.247], [5.709, 9.51, 14.823], [8.543, 9.352, 17.6], [5.475, 10.15, 19.25], [2.98, 6.636, 21.739], [7.161, 7.808, 16.304], [5.505, 6.636, 21.94], [4.388, 1.384, 22.227], [0.58, 4.887, 23.752], [3.537, 0.243, 18.09], [8.229, 10.135, 21.744], [6.976, 10.135, 23.327], [9.639, 4.885, 22.227], [8.271, 8.385, 23.7], [7.222, 3.027, 19.682], [0.58, 8.382, 23.753], [3.54, 3.114, 19.374], [3.918, 0.338, 15.819], [9.574, 1.424, 20.166], [7.128, 0.76, 19.385], [1.573, 4.234, 18.679], [5.617, 1.468, 16.003], [8.228, 6.635, 21.744], [0.255, 6.634, 21.933], [5.829, 4.885, 23.752], [4.349, 1.289, 20.186], [9.865, 4.868, 19.986], [4.392, 4.884, 22.223], [5.827, 1.384, 23.753], [2.974, 3.13, 21.74], [3.02, 1.386, 23.703], [5.562, 2.977, 18.59], [8.225, 3.138, 21.743], [4.073, 4.908, 20.107], [5.507, 10.136, 21.934], [4.669, 5.698, 13.583], [2.459, 2.618, 12.144], [7.301, 10.187, 16.018], [0.38, 0.055, 14.139], [3.599, 3.77, 17.404], [1.803, 5.463, 15.511], [8.631, 6.687, 18.017], [3.963, 6.914, 14.922], [0.43, 3.263, 14.814], [1.824, 1.898, 19.671], [7.495, 7.619, 11.487], [1.75, 3.478, 16.492], [5.199, 9.92, 12.735], [6.517, 8.451, 19.734], [1.928, 7.449, 16.074], [7.13, 4.431, 16.308], [4.612, 4.139, 14.71], [0.049, 5.267, 14.449], [1.025, 1.313, 12.723], [2.724, 1.878, 15.805], [4.763, 6.791, 17.828], [6.544, 5.996, 14.164], [9.034, 9.01, 15.28], [5.334, 3.359, 16.461]]}, "structure_after_r2SCAN": {"cell_angstrom": [10.5, 10.5, 29.0], "elements": "O O O Si O O Si Si O O O O O O Si O O Si Si O O O Si O O Si Si Si Si O O O Si Si O O O O O O O O O Si O Si O O O O O O Si Si Si O Si O Si O Si O O Si O Si Si O O O O O O O Hf O O O Hf O O O Hf O O O O Hf Hf Hf O Hf Hf Hf O Hf Hf O Hf O Hf Hf O O O Hf Hf O O O O O Hf O O O Hf O O O Hf Hf O Hf O Hf Hf O O O O O O O O O Hf O O O O O O O Zr O Zr O O O O O O O O Zr Zr O Zr O O Zr Zr O O O O Zr", "tags": "001010111011001110000110000011110101011110001100110011000111111100001100212122211211121222112121112111212212211112122212222121111112221122221212111111111111111111111111", "positions_angstrom": [[1.993, 1.491, 8.84], [4.124, 2.274, 7.443], [1.513, 10.322, 11.542], [9.264, 4.665, 5.918], [8.696, 9.393, 10.238], [5.684, 2.677, 5.411], [4.692, 9.445, 9.428], [3.432, 3.612, 11.295], [8.033, 1.301, 10.042], [8.797, 4.752, 7.473], [7.312, 10.027, 12.55], [1.169, 5.908, 9.869], [2.145, 7.383, 7.903], [10.11, 0.345, 8.595], [6.31, 4.21, 10.915], [9.66, 8.764, 12.535], [3.393, 3.562, 9.697], [0.971, 0.713, 7.832], [4.201, 2.12, 5.837], [4.209, 0.537, 5.475], [8.827, 8.846, 5.928], [3.706, 0.27, 13.556], [8.627, 0.063, 9.172], [0.707, 1.694, 6.549], [6.186, 9.282, 5.907], [2.077, 8.446, 6.67], [9.853, 7.606, 6.238], [4.667, 9.713, 6.296], [8.849, 7.86, 16.41], [0.798, 7.838, 14.287], [8.691, 4.297, 14.206], [6.585, 4.348, 9.312], [0.854, 7.152, 8.867], [7.68, 5.416, 14.86], [7.365, 2.613, 7.542], [5.026, 3.462, 11.598], [4.688, 10.034, 7.884], [3.163, 9.134, 9.838], [2.15, 7.621, 11.731], [0.687, 8.445, 9.831], [0.296, 2.324, 17.053], [10.065, 7.369, 7.864], [2.804, 2.816, 5.264], [7.881, 3.848, 8.46], [5.232, 10.412, 10.597], [8.728, 2.55, 10.826], [1.689, 9.894, 7.275], [1.978, 3.761, 7.541], [8.885, 6.512, 15.135], [5.832, 5.746, 11.291], [3.549, 8.567, 5.995], [7.71, 10.076, 7.931], [10.273, 9.086, 13.994], [1.66, 6.107, 11.419], [2.926, 2.761, 8.41], [8.186, 3.61, 5.245], [1.425, 3.113, 6.156], [5.54, 8.0, 9.612], [8.281, 9.021, 11.738], [9.952, 2.097, 11.766], [6.002, 7.373, 11.043], [3.055, 5.194, 11.744], [7.56, 3.442, 11.597], [1.878, 8.959, 10.787], [9.304, 6.249, 5.502], [7.235, 2.443, 5.92], [7.643, 9.903, 6.321], [7.726, 0.898, 5.629], [9.06, 3.508, 9.55], [0.53, 5.561, 12.396], [0.268, 4.088, 5.585], [0.856, 7.983, 5.686], [8.247, 5.001, 23.408], [9.31, 8.28, 19.862], [1.702, 3.248, 23.032], [0.042, 7.664, 16.722], [8.244, 1.502, 23.404], [0.231, 10.249, 21.647], [9.617, 8.498, 21.934], [5.688, 9.763, 17.088], [2.003, 6.932, 18.006], [0.229, 3.25, 21.645], [5.225, 7.967, 16.064], [5.017, 7.946, 12.22], [8.592, 3.148, 17.986], [2.954, 10.256, 21.449], [3.866, 8.776, 19.711], [1.703, 10.249, 23.035], [1.703, 6.748, 23.028], [6.954, 6.748, 23.036], [6.975, 5.079, 19.608], [0.072, 3.013, 18.959], [4.369, 8.501, 21.931], [3.596, 6.84, 19.137], [2.997, 8.501, 23.401], [9.043, 10.132, 19.157], [7.609, 6.958, 19.476], [0.555, 10.063, 18.778], [6.95, 3.248, 23.033], [10.271, 4.828, 16.578], [9.161, 3.044, 15.975], [0.107, 6.024, 18.106], [0.554, 1.5, 23.461], [8.352, 1.377, 15.46], [2.998, 4.998, 23.399], [9.617, 1.499, 21.933], [2.331, 10.553, 19.326], [5.806, 8.503, 23.461], [5.479, 3.248, 21.643], [3.269, 8.966, 16.061], [5.684, 9.542, 14.647], [8.543, 9.421, 17.354], [5.482, 10.261, 19.009], [2.956, 6.75, 21.445], [7.167, 7.87, 16.095], [5.482, 6.751, 21.646], [4.364, 1.498, 21.933], [0.556, 5.002, 23.458], [3.535, 0.379, 17.806], [8.205, 10.249, 21.45], [6.952, 10.249, 23.033], [9.615, 4.999, 21.934], [8.248, 8.499, 23.406], [7.238, 3.137, 19.393], [0.556, 8.496, 23.459], [3.538, 3.211, 19.092], [3.939, 0.378, 15.628], [9.549, 1.538, 19.883], [7.145, 0.853, 19.065], [1.568, 4.317, 18.386], [5.662, 1.492, 15.75], [8.204, 6.749, 21.45], [0.232, 6.748, 21.639], [5.805, 4.999, 23.458], [4.347, 1.386, 19.901], [9.864, 4.951, 19.704], [4.368, 4.999, 21.929], [5.803, 1.498, 23.459], [2.95, 3.245, 21.446], [2.996, 1.501, 23.409], [5.566, 3.054, 18.326], [8.201, 3.253, 21.449], [4.062, 5.003, 19.83], [5.484, 10.25, 21.64], [4.635, 5.771, 13.412], [2.492, 2.64, 12.092], [7.312, 10.251, 15.776], [0.48, 0.029, 14.092], [3.608, 3.861, 17.141], [1.845, 5.484, 15.275], [8.638, 6.744, 17.763], [3.955, 6.957, 14.792], [0.439, 3.299, 14.558], [1.828, 1.99, 19.402], [7.531, 7.593, 11.468], [1.777, 3.527, 16.212], [5.23, 9.975, 12.607], [6.52, 8.574, 19.508], [1.992, 7.473, 15.865], [7.107, 4.46, 16.065], [4.585, 4.192, 14.49], [0.036, 5.358, 14.292], [1.072, 1.35, 12.715], [2.788, 1.958, 15.523], [4.855, 6.87, 17.677], [6.518, 6.061, 13.977], [9.037, 9.036, 15.059], [5.332, 3.378, 16.204]]}, "run_times": ["melt and quench of 2 cells with the learned potential PET-MAD, 64 runs (168 atoms): 2,068 to 5,684 s each on 4 vCPUs (AMD EPYC, Intel Xeon).", "r²SCAN relaxation, 127 runs (168 atoms): 86 to 1,013 s each on 16 vCPUs (AMD EPYC, Intel Xeon).", "HSE06 single point, 4 runs (168 atoms): 453 to 601 s each on 16 vCPUs (AMD EPYC)."]}